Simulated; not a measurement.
{"formula": "ZrGeTe4", "space_group": "Cmc2_1", "property": "shifts of the vibrations at Γ with pressure", "method": {"name": "harmonic modes at Γ, from force constants by displacements in r²SCAN+rVV10, in cells with 2% less and more volume, with the shape and atoms relaxed", "program": "The DFT code, with our own scripts for the modes and their slopes", "known_error": "In our tests on 14 insulators without moments, half of 62 measured slopes, all under 10 cm⁻¹ per GPa, were met within 0.4, and nine in ten within 1.1."}, "notes": ["A Grüneisen parameter is −d ln ν/d ln V, and a slope is that times the frequency over the bulk modulus, both at zero pressure and 0 K.", "Under 50 cm⁻¹ neither a Grüneisen parameter nor a slope counts as a value, since a small error in the forces can change them much.", "In our tests, two codes' Grüneisen parameters differed by up to 0.15 for lines above 170 cm⁻¹, and mostly by up to 0.4 for those from 90 to 150, and none under 90 was compared. For a line near 90 cm⁻¹ that pressure softens fast, they were −5.9 and −4.4.", "Polar modes are taken at their transverse frequencies.", "The values leave out spin–orbit coupling."], "caution": "The crystal's structure or ground state is in some doubt; see the notes after the results.", "structure": {"cell": {"a": 4.007, "b": 16.194, "c": 11.078}, "sites": [["Zr", "4a", 0, 0.1529, 0], ["Ge", "4a", 0, 0.2716, 0.1911], ["Te", "4a", 0, 0.1208, 0.7264], ["Te", "4a", 0, 0.2217, 0.4233], ["Te", "4a", 0, 0.3994, 0.6859], ["Te", "4a", 0, 0.4815, 0.4698]], "relaxed_in": "r²SCAN+rVV10", "starting_structure": "a measured one from the Crystallography Open Database"}, "values": {"highest_mode_slope_cm-1_per_GPa": 5.3, "highest_mode_gruneisen_parameter": 0.57, "least_gruneisen_parameter_of_modes_from_50_cm-1": -0.07, "modes": [{"frequency_cm-1": 42, "symmetry": "A2", "allowed_in": "Raman", "gruneisen_parameter": null, "slope_cm-1_per_GPa": null, "kinetic_energy_and_motion": "Te 85%, Zr 15%"}, {"frequency_cm-1": 43, "symmetry": "A1", "allowed_in": "Raman and infrared", "gruneisen_parameter": null, "slope_cm-1_per_GPa": null, "kinetic_energy_and_motion": "Te 81%"}, {"frequency_cm-1": 53, "symmetry": "A2", "allowed_in": "Raman", "gruneisen_parameter": 0.7, "slope_cm-1_per_GPa": 1.5, "kinetic_energy_and_motion": "Te 78%, Ge 22%"}, {"frequency_cm-1": 56, "symmetry": "A1", "allowed_in": "Raman and infrared", "gruneisen_parameter": 1.5, "slope_cm-1_per_GPa": 3.4, "kinetic_energy_and_motion": "Te 83%"}, {"frequency_cm-1": 58, "symmetry": "B2", "allowed_in": "Raman and infrared", "gruneisen_parameter": 1.9, "slope_cm-1_per_GPa": 4.3, "kinetic_energy_and_motion": "Te 97%"}, {"frequency_cm-1": 65, "symmetry": "B1", "allowed_in": "Raman and infrared", "gruneisen_parameter": 1.0, "slope_cm-1_per_GPa": 2.4, "kinetic_energy_and_motion": "Te 96%"}, {"frequency_cm-1": 74, "symmetry": "A2", "allowed_in": "Raman", "gruneisen_parameter": 1.1, "slope_cm-1_per_GPa": 3.0, "kinetic_energy_and_motion": "Te 87%"}, {"frequency_cm-1": 75, "symmetry": "B2", "allowed_in": "Raman and infrared", "gruneisen_parameter": 1.3, "slope_cm-1_per_GPa": 3.9, "kinetic_energy_and_motion": "Te 84%"}, {"frequency_cm-1": 77, "symmetry": "B1", "allowed_in": "Raman and infrared", "gruneisen_parameter": 0.8, "slope_cm-1_per_GPa": 2.4, "kinetic_energy_and_motion": "Te 77%, Ge 20%"}, {"frequency_cm-1": 83, "symmetry": "B2", "allowed_in": "Raman and infrared", "gruneisen_parameter": 1.0, "slope_cm-1_per_GPa": 3.1, "kinetic_energy_and_motion": "Te 79%, Ge 16%"}, {"frequency_cm-1": 85, "symmetry": "A1", "allowed_in": "Raman and infrared", "gruneisen_parameter": 1.2, "slope_cm-1_per_GPa": 3.8, "kinetic_energy_and_motion": "Te 81%, Ge 16%"}, {"frequency_cm-1": 87, "symmetry": "A2", "allowed_in": "Raman", "gruneisen_parameter": 0.5, "slope_cm-1_per_GPa": 1.5, "kinetic_energy_and_motion": "Te 97%"}, {"frequency_cm-1": 88, "symmetry": "B1", "allowed_in": "Raman and infrared", "gruneisen_parameter": 0.5, "slope_cm-1_per_GPa": 1.5, "kinetic_energy_and_motion": "Te 99%"}, {"frequency_cm-1": 92, "symmetry": "A1", "allowed_in": "Raman and infrared", "gruneisen_parameter": 0.8, "slope_cm-1_per_GPa": 2.9, "kinetic_energy_and_motion": "Te 95%"}, {"frequency_cm-1": 99, "symmetry": "B2", "allowed_in": "Raman and infrared", "gruneisen_parameter": 1.0, "slope_cm-1_per_GPa": 3.8, "kinetic_energy_and_motion": "Te 92%"}, {"frequency_cm-1": 103, "symmetry": "A1", "allowed_in": "Raman and infrared", "gruneisen_parameter": 0.5, "slope_cm-1_per_GPa": 1.8, "kinetic_energy_and_motion": "Te 90%"}, {"frequency_cm-1": 110, "symmetry": "B2", "allowed_in": "Raman and infrared", "gruneisen_parameter": 0.4, "slope_cm-1_per_GPa": 1.7, "kinetic_energy_and_motion": "Te 82%, Ge 17%"}, {"frequency_cm-1": 116, "symmetry": "B2", "allowed_in": "Raman and infrared", "gruneisen_parameter": 0.6, "slope_cm-1_per_GPa": 2.8, "kinetic_energy_and_motion": "Te 95%"}, {"frequency_cm-1": 119, "symmetry": "A1", "allowed_in": "Raman and infrared", "gruneisen_parameter": 0.6, "slope_cm-1_per_GPa": 3.0, "kinetic_energy_and_motion": "Te 97%"}, {"frequency_cm-1": 168, "symmetry": "B1", "allowed_in": "Raman and infrared", "gruneisen_parameter": 0.6, "slope_cm-1_per_GPa": 3.6, "kinetic_energy_and_motion": "Zr 77%, Te 16%"}, {"frequency_cm-1": 169, "symmetry": "A2", "allowed_in": "Raman", "gruneisen_parameter": 0.6, "slope_cm-1_per_GPa": 3.9, "kinetic_energy_and_motion": "Zr 79%, Te 17%"}, {"frequency_cm-1": 174, "symmetry": "B2", "allowed_in": "Raman and infrared", "gruneisen_parameter": 0.22, "slope_cm-1_per_GPa": 1.5, "kinetic_energy_and_motion": "Te 44%, Ge 30%, Zr 26%; stretches Ge–Te"}, {"frequency_cm-1": 175, "symmetry": "A1", "allowed_in": "Raman and infrared", "gruneisen_parameter": 0.42, "slope_cm-1_per_GPa": 2.9, "kinetic_energy_and_motion": "Te 35%, Zr 35%, Ge 30%; stretches Ge–Te"}, {"frequency_cm-1": 176, "symmetry": "A2", "allowed_in": "Raman", "gruneisen_parameter": 0.55, "slope_cm-1_per_GPa": 3.8, "kinetic_energy_and_motion": "Ge 59%, Te 36%; stretches Ge–Te"}, {"frequency_cm-1": 177, "symmetry": "B1", "allowed_in": "Raman and infrared", "gruneisen_parameter": 0.61, "slope_cm-1_per_GPa": 4.2, "kinetic_energy_and_motion": "Ge 56%, Te 37%; stretches Ge–Te"}, {"frequency_cm-1": 179, "symmetry": "A1", "allowed_in": "Raman and infrared", "gruneisen_parameter": -0.07, "slope_cm-1_per_GPa": -0.5, "kinetic_energy_and_motion": "Te 65%, Zr 33%; stretches Te–Te"}, {"frequency_cm-1": 185, "symmetry": "B2", "allowed_in": "Raman and infrared", "gruneisen_parameter": 0.28, "slope_cm-1_per_GPa": 2.0, "kinetic_energy_and_motion": "Te 46%, Zr 44%"}, {"frequency_cm-1": 187, "symmetry": "A1", "allowed_in": "Raman and infrared", "gruneisen_parameter": 0.43, "slope_cm-1_per_GPa": 3.2, "kinetic_energy_and_motion": "Ge 46%, Te 31%, Zr 24%; stretches Ge–Te"}, {"frequency_cm-1": 201, "symmetry": "B2", "allowed_in": "Raman and infrared", "gruneisen_parameter": 0.29, "slope_cm-1_per_GPa": 2.3, "kinetic_energy_and_motion": "Ge 39%, Te 36%, Zr 24%; stretches Ge–Te"}, {"frequency_cm-1": 221, "symmetry": "A1", "allowed_in": "Raman and infrared", "gruneisen_parameter": 0.16, "slope_cm-1_per_GPa": 1.4, "kinetic_energy_and_motion": "Te 48%, Zr 41%"}, {"frequency_cm-1": 221, "symmetry": "B2", "allowed_in": "Raman and infrared", "gruneisen_parameter": 0.21, "slope_cm-1_per_GPa": 1.8, "kinetic_energy_and_motion": "Te 54%, Zr 35%"}, {"frequency_cm-1": 237, "symmetry": "B2", "allowed_in": "Raman and infrared", "gruneisen_parameter": 0.62, "slope_cm-1_per_GPa": 5.7, "kinetic_energy_and_motion": "Ge 51%, Zr 34%, Te 15%"}, {"frequency_cm-1": 239, "symmetry": "A1", "allowed_in": "Raman and infrared", "gruneisen_parameter": 0.57, "slope_cm-1_per_GPa": 5.3, "kinetic_energy_and_motion": "Ge 49%, Zr 31%, Te 19%; stretches Ge–Te"}], "bulk_modulus_GPa": 26, "percent_change_of_axes_for_1_percent_of_volume": {"a": 0.15, "b": 0.67, "c": 0.18}}, "ground_state": {"method": "r²SCAN+rVV10", "program": "dft", "energy_above_hull_meV_per_atom": 0, "magnetic_order": "none"}, "notes_on_the_results": {"notes": ["A separate calculation of its harmonic spectrum, by frozen waves, found no imaginary mode at its own wavevectors.", "The remaining notes are on the crystal's structure and ground state.", "In r²SCAN+rVV10, a gap as narrow as this crystal's is often half the real one, or less."]}, "run_times": {"this_property": ["r²SCAN+rVV10 relaxation in a fixed cell, 6 runs (12 atoms, 120 k-points): from 13 s (1 step) to 40 s (5 steps) on 16 vCPUs (AMD EPYC), summing to 2.7 min.", "r²SCAN+rVV10 finite-difference Γ-point phonons with their ground state, 4 runs (12 atoms): from 2.6 min (120 k-points) to 22 min (450 k-points) on 16 vCPUs, summing to 49 min.", "Together these used 14 vCPU-hours."]}}